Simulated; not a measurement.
{"formula": "SrNiPdGe2", "space_group": "I-4m2", "property": "electric field gradients and quadrupole couplings", "method": {"name": "r²SCAN", "program": "our DFT code", "known_error": "In our tests on 74 crystals, 83 quadrupole couplings of various elements lay typically 10% from the measured ones, and within 25% four times in five, though small ones can be far off."}, "notes": ["The gradients are for atoms at rest. Vzz is the tensor's principal value of largest size. A coupling is the size of eQVzz/h, for the isotope's tabulated quadrupole moment Q (Stone, IAEA, INDC(NDS)-0833, 2021).", "The gradient at Pd is what is left of large parts that cancel. In our repeats of gradients over 0.3 × 10²¹ V/m² that passed our other checks, our DFT code's and VASP's sizes differed by over a quarter at 3 of 36 sites of Pd and 12 of 55 of Pt.", "The gradient at Ni is less sure than the known error says. In our repeats of gradients over 0.3 × 10²¹ V/m² that passed our other checks, our DFT code's and VASP's sizes differed by over a quarter at 17 of 48 sites of Ni and 12 of 44 of Ir, against 4% of all others."], "caution": "Some of these results are doubtful; see the notes after them.", "values": {"sites": {"Sr": {"Vzz_1e21_V_per_m2": -2.01, "asymmetry": 0.0, "isotope": "87Sr", "quadrupole_coupling_size_MHz": 14.8, "highest_NQR_line_MHz": 2.47}, "Ni": {"Vzz_1e21_V_per_m2": -0.11, "asymmetry": 0.0, "isotope": "61Ni", "quadrupole_coupling_size_MHz": 0.419, "highest_NQR_line_MHz": 0.209}, "Pd": {"Vzz_1e21_V_per_m2": 2.91, "asymmetry": 0.0, "isotope": "105Pd", "quadrupole_coupling_size_MHz": 46.4, "highest_NQR_line_MHz": 13.9}, "Ge": {"Vzz_1e21_V_per_m2": 8.01, "asymmetry": 0.19, "Vzz_axis": "along c", "isotope": "73Ge", "quadrupole_coupling_size_MHz": 38.0, "highest_NQR_line_MHz": 6.31}}}, "structure": {"cell": {"a": 4.283, "c": 10.289}, "sites": [["Sr", "2a", 0, 0, 0], ["Ni", "2c", 0, 0.5, 0.25], ["Pd", "2d", 0, 0.5, 0.75], ["Ge", "4e", 0, 0, 0.3662]], "relaxed_in": "r²SCAN", "starting_structure": "a calculated one from the Alexandria database"}, "ground_state": {"method": "r²SCAN", "program": "our DFT code", "energy_above_hull_meV_per_atom": 33, "magnetic_order": "none"}, "notes_on_the_results": {"notes": ["By Löwdin's projections, Ge's p orbital along the axis of Vzz holds 0.88 electrons, and the two across it 1.05 each on average. These counts move charge from anions to cations, so they compare only between sites with like neighbours, and to about 0.03 electron. In our tests an imbalance of under 0.2 electron followed the gradient poorly.", "At Sr, Ni and Pd, a coarser mesh of k-points may change the gradient by up to a quarter, or by 0.04 × 10²¹ V/m² where it is small."]}, "run_times": {"this_property": ["Our DFT code, r²SCAN single point with electric field gradients, 2 runs (5 atoms): 26 s (2,025 k-points) and 48 s (4,608 k-points) on 4 vCPUs (AMD EPYC).", "Our DFT code, r²SCAN single point (5 atoms, 972 k-points): 25 s on 4 vCPUs (AMD EPYC).", "Together these used 6.6 vCPU-minutes."]}}